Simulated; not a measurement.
{"formula": "Mg2InCr3S8", "space_group": "R-3m", "property": "Bader charges", "method": {"name": "r²SCAN, with Bader's analysis of the density", "program": "our DFT code", "known_error": "In our tests on over 100 crystals, our DFT code's and VASP's mean charges of an element differed by 0.01 e in the median, and by about 0.3 e at most, in perchlorates, where our DFT code's match a calculation with all the electrons."}, "notes": ["A Bader charge is not an oxidation state: in a salt it's usually smaller, and in an alloy it also counts how the atoms share the space.", "Our own script averages the atoms' charges, and gives any maximum of the density on a bond between two like atoms of a non-metal or metalloid to those atoms.", "The remaining notes are on the crystal's structure and ground state.", "r²SCAN can choose the wrong magnetic order, or give one to a crystal that really has none."], "caution": "The crystal's structure or ground state is in some doubt; see the notes after the results.", "values": {"mean_charges_e": {"Mg": 1.68, "In": 1.46, "Cr": 1.45, "S": -1.14}, "mean_basin_volumes_Å3": {"Mg": 6.5, "In": 14.6, "Cr": 9.9, "S": 27.4}}, "structure": {"cell": {"a": 7.269, "c": 18.119}, "sites": [["Mg", "6c", 0, 0, 0.3748], ["In", "3a", 0, 0, 0], ["Cr", "9d", 0.5, 0, 0.5], ["S", "6c", 0, 0, 0.2376], ["S", "18h", 0.1556, 0.8444, 0.0933]], "relaxed_in": "r²SCAN", "starting_structure": "a calculated one from the Materials Project"}, "ground_state": {"method": "r²SCAN", "program": "our DFT code", "energy_above_hull_meV_per_atom": 18, "magnetic_order": "antiferromagnetic"}, "notes_on_the_results": {"notes": ["The remaining notes are on the crystal's structure and ground state.", "Without a U, the gap in r²SCAN of a compound with moments on an open d shell can be several times too narrow."]}, "run_times": {"this_property": ["Our DFT code, r²SCAN single point with Bader charges (28 atoms, 75 k-points, spin-polarised): 30 s on 16 vCPUs (AMD EPYC)."]}}